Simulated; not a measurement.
{"formula": "K2CuMgBr5", "space_group": "Cmc2_1", "property": "effective masses", "method": {"name": "r²SCAN+rVV10 without spin–orbit coupling or phonons, as the bare bands' conductivity masses, averaged over each edge's carriers at 300 K", "program": "The DFT code and BoltzTraP2 26.3.1", "known_error": "We have no test on bands as narrow as its holes', whose masses depend strongly on the functional, and whose real carriers often hop as small polarons, while in our tests the electrons' masses of 12 semiconductors were 8% off HSE06's."}, "notes": ["A carrier's mass is the harmonic mean over directions.", "The distance to the next band is the least at one k-point, among the states within 0.1 eV of the edge.", "Values are capped at 50 mₑ. A heavier mass is only rough, and the interpolation's noise can make it far too light.", "The remaining notes are on the crystal's structure and ground state.", "r²SCAN binds monovalent Cu in halides too weakly against divalent Cu and the metal, by 0.3 to 0.5 eV for each Cu atom in our tests against measurement. So it makes the real CuCl, CuBr and CuI unstable, and halides with less Cu too stable.", "r²SCAN+rVV10 puts Cu's and Ag's filled d levels too high, so such a compound's gap is typically 1 to 2 eV too narrow, and can close."], "structure": {"cell": {"a": 4.086, "b": 18.595, "c": 13.192}, "sites": [["K", "4a", 0, 0.1181, 0], ["K", "4a", 0, 0.1265, 0.3719], ["Cu", "4a", 0, 0.4465, 0.2634], ["Mg", "4a", 0, 0.2035, 0.6742], ["Br", "4a", 0, 0.0591, 0.6648], ["Br", "4a", 0, 0.2945, 0.0382], ["Br", "4a", 0, 0.3044, 0.316], ["Br", "4a", 0, 0.3435, 0.6847], ["Br", "4a", 0, 0.5015, 0.424]], "relaxed_in": "r²SCAN+rVV10", "starting_structure": "a calculated one from the Alexandria database"}, "values": {"electron_mass_mₑ": 0.33, "electron_masses_by_direction_mₑ": {"along a": 0.29, "along c": 0.35, "along b": 0.38}, "electron_density_of_states_mass_mₑ": 0.33, "effective_density_of_conduction_states_at_300_K_per_cm3": 4.8e+18, "conduction_bottom_at": "Γ", "distance_to_the_next_conduction_band_eV": 0.89, "hole_mass_mₑ": 3.1, "hole_masses_by_direction_mₑ": {"along a": 1.3, "along c": 5.8, "along b": "over 50"}, "hole_density_of_states_mass_mₑ": 4.7, "effective_density_of_valence_states_at_300_K_per_cm3": 2.6e+20, "valence_top_at": "Γ", "distance_to_the_next_valence_band_eV": 0.0}, "ground_state": {"method": "r²SCAN+rVV10", "program": "dft", "energy_above_hull_meV_per_atom": 18, "magnetic_order": "none"}, "notes_on_the_results": {"notes": ["Holes, whose edge lies at Γ: 1.27 mₑ along a, 5.78 along c and 3500 along b, with a harmonic mean of 3.11. Their density-of-states mass, with all bands and valleys, is 4.71 mₑ. At the edge's own wavevector, the next band lies 0.10 eV lower. Among the states within 0.1 eV of the edge, that vertical distance falls to zero."]}, "run_times": {"this_property": ["r²SCAN+rVV10 single point with band energies, 6 runs (18 atoms, 20 k-points): from 17 s (bands at 33 k-points) to 85 s (bands at 320 k-points) on 16 vCPUs (Intel Xeon), summing to 4.1 min.", "r²SCAN+rVV10 single point with band energies (18 atoms, 20 k-points, bands at 1 k-point): 20 s on 4 vCPUs (Intel Xeon).", "BoltzTraP2, band interpolation and Boltzmann transport (18 atoms, 5 bands, 202 irreducible k-points): 6 s on 4 vCPUs (AMD EPYC).", "Together these used 67 vCPU-minutes."]}}